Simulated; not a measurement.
{"formula": "Y4Rh2Pd", "space_group": "R-3m", "property": "electric field gradients and quadrupole couplings", "method": {"name": "r²SCAN", "program": "our DFT code", "known_error": "In our tests on 74 crystals, 83 quadrupole couplings of various elements lay typically 10% from the measured ones, and within 25% four times in five, though small ones can be far off."}, "notes": ["The gradients are for atoms at rest. Vzz is the tensor's principal value of largest size. A coupling is the size of eQVzz/h, for the isotope's tabulated quadrupole moment Q (Stone, IAEA, INDC(NDS)-0833, 2021). A site's number counts its element's sites in the structure's order.", "The gradient at Pd is what is left of large parts that cancel. In our repeats of gradients over 0.3 × 10²¹ V/m² that passed our other checks, our DFT code's and VASP's sizes differed by over a quarter at 3 of 36 sites of Pd and 12 of 55 of Pt."], "caution": "Some of these results are doubtful; see the notes after them.", "structure": {"cell": {"a": 4.832, "c": 23.787}, "sites": [["Y", "6c", 0, 0, 0.1265], ["Y", "6c", 0, 0, 0.3773], ["Rh", "6c", 0, 0, 0.251], ["Pd", "3a", 0, 0, 0]], "relaxed_in": "r²SCAN", "starting_structure": "a calculated one from the Alexandria database"}, "values": {"sites": {"Y1": {"Vzz_1e21_V_per_m2": -5.02, "asymmetry": 0.0}, "Y2": {"Vzz_1e21_V_per_m2": 4.51, "asymmetry": 0.0}, "Rh": {"Vzz_1e21_V_per_m2": -1.23, "asymmetry": 0.0}, "Pd": {"Vzz_1e21_V_per_m2": -0.69, "asymmetry": 0.0, "Vzz_axis": "along c (towards a neighbouring Y)", "isotope": "105Pd", "quadrupole_coupling_size_MHz": 11.0, "highest_NQR_line_MHz": 3.31}}}, "ground_state": {"method": "r²SCAN", "program": "our DFT code", "energy_above_hull_meV_per_atom": 31, "magnetic_order": "none"}, "notes_on_the_results": {"notes": ["At Pd, a coarser mesh of k-points changes the gradient by 19%.", "By Löwdin's projections, Pd's d orbitals hold 9.30 electrons, and dxy + dx²−y² − (dxz + dyz)/2 − dz² is 0.00, with z along the axis of Vzz. These counts move charge from anions to cations, so they compare only between sites with like neighbours, and to about 0.03 electron. A positive imbalance makes Vzz more positive, but uneven p orbitals, which aren't counted, often outweigh it.", "At Y1, Y2 and Rh, a coarser mesh of k-points may change the gradient by up to a quarter, or by 0.04 × 10²¹ V/m² where it is small."]}, "run_times": {"this_property": ["Our DFT code, r²SCAN single point with electric field gradients (7 atoms, 2,916 k-points): 15 s on 16 vCPUs (AMD EPYC).", "Our DFT code, r²SCAN single point with electric field gradients (7 atoms, 1,323 k-points): 19 s on 4 vCPUs (AMD EPYC).", "Our DFT code, r²SCAN single point (7 atoms, 500 k-points): 14 s on 4 vCPUs (AMD EPYC).", "Together these used 6.2 vCPU-minutes."]}}